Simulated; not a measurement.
{"formula": "Pb2NbO2(SeO3)2Cl", "space_group": "P2_1", "property": "relaxed structure and ground state", "method": {"name": "PBE0", "program": "dft", "in_general": "The crystal is relaxed with density functional theory in a plane-wave PAW code, using PBE0, a hybrid functional with a quarter of exact exchange, with spin. DFT starts from a learned potential's guess (PET-MAD or PET-OMat) where that lies near the starting structure, and from the starting structure too where the guess goes far. A few collinear magnetic orders are tried wherever a moment survives, and the relaxation keeps the starting symmetry unless such an order lowers it. All this is at 0 K, for perfectly ordered crystals, without zero-point energy, spin–orbit coupling, a Hubbard U or long-range dispersion forces. Here r²SCAN relaxes each crystal first and searches its magnetic orders. PBE0 then relaxes it again on a coarser k-mesh, and its energy is corrected to the usual mesh by the change that r²SCAN shows between the two. In HSE06, where we tested it, that leaves an error of about 2 meV per atom in an insulator, and up to 20 in a metal. Where both functionals give a crystal no moments and a gap of over 0.15 eV, and r²SCAN shows that the coarser mesh displaces its structure, that is corrected in the same way.", "caveats": ["Here k is in the reciprocal axes of the conventional cell. PBE0 is meant for wide gaps. In our tests, those that it put under 5 eV were 0.5 eV too wide on average, though ZnO's and AgCl's were a little too narrow.", "Spin–orbit coupling, which is left out, may narrow this gap. In our tests on 186 insulators with lead, pooled over methods from PBE and r²SCAN to hybrids and G₀W₀, it took 0.3 eV off the gap in the median, and up to 1.4."]}, "structure": {"cell": {"a": 8.856, "b": 5.444, "c": 10.862, "beta": 112.97}, "sites": [["Pb", "2a", 0.1832, 0, 0.2041], ["Pb", "2a", 0.3214, 0.438, 0.5239], ["Nb", "2a", 0.3429, 0.4237, 0.9275], ["Se", "2a", 0.1136, 0.9243, 0.7894], ["Se", "2a", 0.4792, 0.4312, 0.2677], ["Cl", "2a", 0.1593, 0.9218, 0.4565], ["O", "2a", 0.0888, 0.3857, 0.2649], ["O", "2a", 0.1367, 0.1888, 0.8798], ["O", "2a", 0.1749, 0.7066, 0.9138], ["O", "2a", 0.3173, 0.3703, 0.1239], ["O", "2a", 0.3281, 0.4724, 0.7631], ["O", "2a", 0.4229, 0.681, 0.3312], ["O", "2a", 0.4359, 0.2079, 0.3619], ["O", "2a", 0.4785, 0.1326, 0.9703]], "relaxed_in": "PBE0", "starting_structure": "a measured one from the Crystallography Open Database", "before_relaxation": {"space_group": "P2_1", "cell": {"a": 8.511, "b": 5.415, "c": 10.73, "beta": 111.75}, "sites": [["Pb", "2a", 0.1832, 0, 0.1984], ["Pb", "2a", 0.3039, 0.458, 0.5168], ["Nb", "2a", 0.341, 0.4547, 0.9334], ["Se", "2a", 0.1165, 0.9561, 0.7982], ["Se", "2a", 0.4852, 0.449, 0.2735], ["Cl", "2a", 0.1339, 0.9346, 0.4528], ["O", "2a", 0.0914, 0.4043, 0.267], ["O", "2a", 0.1236, 0.2253, 0.8846], ["O", "2a", 0.174, 0.7423, 0.9293], ["O", "2a", 0.3194, 0.3875, 0.1291], ["O", "2a", 0.3281, 0.5164, 0.7678], ["O", "2a", 0.4209, 0.701, 0.3358], ["O", "2a", 0.44, 0.2256, 0.3682], ["O", "2a", 0.4679, 0.1475, 0.9633]]}}, "values": {"volume_Å3_per_atom": 17.22, "density_g_per_cm3": 5.71, "formation_energy_eV_per_atom": -1.462, "band_gap_eV": 4.37, "least_direct_gap_eV": 4.56, "magnetic_order": "none"}, "measured": ["Measured at an unlisted temperature: a = 8.511 Å, b = 5.415 Å, c = 10.730 Å and β = 111.75° (Cao et al., Chemical Communications, 2013; COD 7109946). The relaxed volume is 5.0% larger. In the measured cell, the relaxed fractional coordinates put every atom within 0.22 Å of its measured place. One Pb atom's nearest Cl in the measured crystal lies at 2.93 Å, and in the relaxed one those two lie 2.86 Å apart. Either the calculation or the measurement may be at fault, since published coordinates are often much less sure than the cell."], "notes_on_the_results": {"notes": ["Relaxed Pb₂NbO₂(SeO₃)₂Cl: space group P2_1, 28 atoms in the primitive cell, 17.22 Å³ per atom, 5.71 g/cm³", "Neighbours: Pb1 has 4 O at 2.44 to 2.67 Å and 1 Cl at 2.86 Å [2 more O at 3.12 to 3.13 Å]. Pb2 has 6 O at 2.50 to 2.90 Å and 2 Cl at 2.95 and 3.11 Å. Nb has 6 O at 1.76 to 2.25 Å [NbO₆ octahedron, uneven bonds, angles 76 to 103°]. Se1 and Se2 have 3 O at 1.67 to 1.73 Å [SeO₃ trigonal pyramid]. Cl has 3 Pb (1 at 2.86, 1 at 2.95 and 1 at 3.11 Å). O1 has 1 Se at 1.67 Å and 2 Pb at 2.44 and 2.78 Å. O2 and O3 have 1 Se at 1.71 to 1.72 Å and 1 Nb at 2.11 to 2.12 Å (Se–O–Nb 123 to 124°). O4 has 1 Se at 1.69 Å, 1 Nb at 2.25 Å (Se–O–Nb 119°) and 1 Pb at 2.65 Å. O5 has 1 Nb at 1.76 Å and 1 Pb at 2.58 Å (Nb–O–Pb 167°). O6 and O7 have 1 Se at 1.69 to 1.73 Å and 3 Pb at 2.50 to 2.90 Å. O8 has 2 Nb at 1.91 and 1.93 Å (157° apart). The shortest Nb–Nb distance is 3.77 Å and Pb–Pb 3.99 Å.", "Formation energy: −1.462 eV per atom, from fcc Pb (space group Fm-3m), bcc Nb (space group Im-3m), trigonal Se (space group P3_121), Cl₂ molecules and O₂ molecules.", "Magnetism: no moments.", "r²SCAN had relaxed the crystal to 16.77 Å³ per atom.", "Band gap (PBE0): 4.37 eV, indirect, from a point near k = (0, 0.4, 0.5) to Γ. The least direct gap is 4.56 eV, at the zone-boundary point k = (0, 0, 0.5). Spin–orbit coupling, which is left out, may narrow this gap. In our tests on 186 insulators with lead, pooled over methods from PBE and r²SCAN to hybrids and G₀W₀, it took 0.3 eV off the gap in the median, and up to 1.4. On this structure r²SCAN's gap is 2.81 eV, and its least direct gap is 2.92 eV. Here k is in the reciprocal axes of the conventional cell. PBE0 is meant for wide gaps. In our tests, those that it put under 5 eV were 0.5 eV too wide on average, though ZnO's and AgCl's were a little too narrow."]}, "run_times": {"this_calculation": ["The learned potential PET-MAD, first guess at the structure, which DFT may not use (28 atoms): 14 s on 4 vCPUs (AMD EPYC).", "r²SCAN single point, 2 runs (28 atoms): 30 s (24 k-points, spin-polarised) and 37 s (96 k-points) on 16 vCPUs (Intel Xeon).", "r²SCAN single point (28 atoms, 12 k-points): 11 s on 4 vCPUs (AMD EPYC).", "r²SCAN relaxation, 3 runs (28 atoms): from 16 s (24 k-points, 6 steps) to 38 s (96 k-points, 2 steps) on 16 vCPUs, summing to 91 s.", "PBE0 relaxation (28 atoms, 12 k-points, 9 steps): 3.4 min on 16 vCPUs (Intel Xeon).", "r²SCAN single point with band energies, 3 runs (28 atoms, 24 k-points): from 10 s (bands at 20 k-points) to 17 s (bands at 9 k-points) on 16 vCPUs, summing to 44 s.", "PBE0 single point (28 atoms, 30 k-points): 41 s on 32 vCPUs (AMD EPYC).", "Together these used 2.2 vCPU-hours."]}}